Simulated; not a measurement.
{"formula": "VTe3", "space_group": "Cmcm", "property": "electric field gradients and quadrupole couplings", "method": {"name": "r²SCAN+rVV10", "program": "dft", "known_error": "In our tests on 74 crystals, none a known magnet or with a U, 83 quadrupole couplings lay typically 10% from the measured ones, but small ones can be far off, and in four salts with nearly degenerate d orbitals Fe's Mössbauer splittings were mostly 1.6 to 3 times too large."}, "notes": ["The gradients are for atoms at rest. Vzz is the tensor's principal value of largest size. A coupling is the size of eQVzz/h, for the isotope's tabulated quadrupole moment Q (Stone, IAEA, INDC(NDS)-0833, 2021). A site's number counts its element's sites in the structure's order.", "Spin–orbit coupling is left out, which can move the gradients at and beside Te. In our tests it moved some heavy elements' by next to nothing, and Bi's in Bi₂Se₃ by over half.", "The remaining notes are on the crystal's structure and ground state.", "r²SCAN+rVV10 can give a metal moments that are too large, or that the real one lacks, and can choose the wrong order."], "caution": "Some of these results are doubtful; see the notes after them.", "values": {"sites": {"V": {"Vzz_1e21_V_per_m2": 2.54, "asymmetry": 0.32, "Vzz_axis": "along a", "isotope": "51V", "quadrupole_coupling_size_MHz": 3.2, "highest_NQR_line_MHz": 0.678}, "Te1": {"Vzz_1e21_V_per_m2": -25.2, "asymmetry": 0.37}, "Te2": {"Vzz_1e21_V_per_m2": -23.9, "asymmetry": 0.89}}}, "structure": {"cell": {"a": 3.548, "b": 13.513, "c": 8.417}, "sites": [["V", "4c", 0, 0.2377, 0.25], ["Te", "4c", 0, 0.5885, 0.25], ["Te", "8f", 0, 0.1486, 0.5643]], "relaxed_in": "r²SCAN+rVV10", "starting_structure": "a calculated one from the Alexandria database"}, "ground_state": {"method": "r²SCAN+rVV10", "program": "dft", "energy_above_hull_meV_per_atom": 162, "magnetic_order": "antiferromagnetic"}, "notes_on_the_results": {"notes": ["By Löwdin's projections, V's d orbitals hold 3.99 electrons, and dxy + dx²−y² − (dxz + dyz)/2 − dz² is +0.14, with z along the axis of Vzz. These counts move charge from anions to cations, so they compare only between sites with like neighbours, and to about 0.03 electron. A positive imbalance makes Vzz more positive, but uneven p orbitals, which aren't counted, often outweigh it.", "At Te1 and Te2, a coarser mesh of k-points may change the gradient by up to a quarter, or by 0.04 × 10²¹ V/m² where it is small.", "The gradients are those of the magnetic state, whose order, uneven filling of the orbitals or slight distortion can give a site a gradient or an asymmetry that the structure's symmetry forbids. Where it makes a site's atoms differ, the largest is given. Vzz runs from −23.9 to −22.0 at Te2. An NQR line leaves out the hyperfine field of that order, which would split it.", "Where the asymmetry is near 1, Vzz's sign and axis say little.", "The remaining notes are on the crystal's structure and ground state.", "Another structure of this formula, one built by analogy with a form of CrTe₃, in space group P2_1/c, lies 105 meV per atom below the crystal.", "In its magnetic order, a distortion shifts atoms by up to 0.02 Å, which is averaged out in the structure that is given."]}, "run_times": {"this_property": ["r²SCAN+rVV10 single point with electric field gradients, 2 runs (16 atoms, spin-polarised): 95 s (300 k-points) and 2.3 min (500 k-points) on 16 vCPUs (AMD EPYC).", "r²SCAN+rVV10 single point (16 atoms, 324 k-points, spin-polarised): 2.0 min on 16 vCPUs (AMD EPYC).", "Together these used 94 vCPU-minutes."]}}